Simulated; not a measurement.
{"formula": "Ga7AlSb8", "space_group": "F-43m", "property": "Seebeck coefficient against doping and temperature", "of": {"carriers": "electrons"}, "method": {"name": "Boltzmann equation at a constant relaxation time, on r²SCAN's bands with spin–orbit coupling and without rVV10", "program": "The DFT code and BoltzTraP2 26.3.1", "known_error": "In our tests on 18 doped crystals with gaps under 1 eV in r²SCAN, it missed 76 measured coefficients by 24 μV/K in the median, and nine in ten by under 100."}, "notes": ["BoltzTraP2 interpolated the bands from 75 k-points that symmetry leaves distinct, and misses further points near the edges by about 2 meV.", "The undoped values hang on the gap, and the coefficient above all on the assumption that electrons and holes have the same relaxation time. At 300 K they hold only for a perfect crystal, since a real one's defects can outnumber so few carriers.", "Each mass is that of one parabolic band with as many electrons and the same conductivity or Seebeck coefficient. Those are of the electrons alone, and count the undoped crystal's own among them.", "While one sign of carrier conducts, the coefficient depends on how the relaxation time changes with energy, and not on its length. The second set of values has scattering in proportion to the density of states, which in doped crystals missed measurements by more, nearly always falling short, and sometimes had the wrong sign.", "Doping only moves the Fermi level in the static crystal's bands, which is crude at 10²¹ per cm³. Phonon drag and polarons are left out, and whether the crystal can be so doped or so heated isn't calculated.", "The remaining notes are on the crystal's structure and ground state.", "Without spin–orbit coupling, a narrow gap in r²SCAN+rVV10 of a compound of Sb, Te, Hg or Tl can be too wide as well as too narrow.", "With spin–orbit coupling a gap in r²SCAN+rVV10 is usually too narrow, so it needn't be nearer the real one than the gap without."], "caution": "Some of these results are doubtful; see the notes after them.", "values": {"net_doping_per_cm3": [1e+18, 1e+19, 1e+20, 1e+21], "seebeck_coefficient_microvolt_per_K": {"300 K": [-158, -156, -70, null], "600 K": [-376, -257, -128, null], "900 K": [-242, -322, -180, null]}, "seebeck_coefficient_with_scattering_by_density_of_states_microvolt_per_K": {"300 K": [-35, 64, -31, null], "600 K": [-170, -15, -27, null], "900 K": [-189, -95, -23, null]}, "conductivity_over_relaxation_time_1e18_per_ohm_m_s": {"300 K": [0.41, 2.1, 17, null], "600 K": [0.24, 1.9, 16, null], "900 K": [0.52, 1.7, 14, null]}, "undoped_seebeck_coefficient_microvolt_per_K": {"300 K": -450, "600 K": -221, "900 K": -162}, "undoped_seebeck_coefficient_with_scattering_by_density_of_states_microvolt_per_K": {"300 K": -598, "600 K": -298, "900 K": -199}, "undoped_conductivity_over_relaxation_time_1e18_per_ohm_m_s": {"300 K": 0.00062, "600 K": 0.061, "900 K": 0.46}, "undoped_carriers_of_each_sign_per_cm3": {"300 K": 890000000000000.0, "600 K": 1.8e+17, "900 K": 1.8e+18}, "fermi_level_above_the_conduction_band_bottom_eV": {"300 K": [0.06, 0.15, 0.29, null], "600 K": [-0.03, 0.1, 0.27, null], "900 K": [-0.1, 0.02, 0.23, null]}, "conductivity_mass_in_electron_masses": {"300 K": [0.069, 0.14, 0.17, null], "600 K": [0.12, 0.15, 0.18, null], "900 K": [0.16, 0.17, 0.2, null]}, "seebeck_mass_in_electron_masses": {"300 K": [0.066, 0.3, 0.52, null], "600 K": [0.23, 0.36, 0.53, null], "900 K": [0.42, 0.46, 0.58, null]}, "highest_power_factor_over_relaxation_time_1e10_W_per_m_K2_s": {"300 K": 8.5, "600 K": 29, "900 K": 64}, "doping_at_that_power_factor_per_cm3": {"300 K": 6e+19, "600 K": 5e+20, "900 K": 6e+20}, "seebeck_coefficient_at_that_power_factor_microvolt_per_K": {"300 K": -88, "600 K": -68, "900 K": -99}, "with_a_coefficient_of_at_least_100_microvolt_per_K": {"highest_power_factor_over_relaxation_time_1e10_W_per_m_K2_s": {"300 K": 8.4, "600 K": 26, "900 K": 63}, "doping_at_that_power_factor_per_cm3": {"300 K": 5e+19, "600 K": 1e+20, "900 K": 6e+20}, "seebeck_coefficient_at_that_power_factor_microvolt_per_K": {"300 K": -101, "600 K": -114, "900 K": -101}}, "gap_of_these_bands_eV": 0.37}, "structure": {"cell": {"a": 12.222}, "sites": [["Ga", "4a", 0, 0, 0], ["Ga", "24g", 0.0002, 0.25, 0.25], ["Al", "4b", 0.5, 0.5, 0.5], ["Sb", "16e", 0.3746, 0.3746, 0.3746], ["Sb", "16e", 0.875, 0.875, 0.875]], "relaxed_in": "r²SCAN+rVV10", "starting_structure": "an ordered model of a disordered alloy, made by putting other elements into a structure from the Materials Project or the Crystallography Open Database and relaxing it with the learned potential PET-OMat"}, "ground_state": {"method": "r²SCAN+rVV10", "program": "dft", "energy_above_hull_meV_per_atom": 1, "magnetic_order": "none"}, "notes_on_the_results": {"notes": ["The undoped crystal's own electrons and holes change the coefficient by 10 μV/K or more up to 10¹⁸ per cm³ at 600 K and up to 10¹⁹ at 900 K, and the second set's often at heavier doping and lower temperature too. Those values hang on the gap, and on giving electrons and holes the same relaxation time. r²SCAN usually makes a gap too narrow. HSE06 gives these bands a gap of 0.76 eV.", "The bands have a gap of 0.37 eV, against a gap of 0.59 eV without spin–orbit coupling.", "Within 0.3 eV of their bottom, the conduction bands have minima at Γ (one valley) and at Γ (one valley, shared by 3 bands, 0.14 eV higher).", "A null Seebeck coefficient at one doping is where the Fermi level would lie over 0.5 eV beyond the gap, which wasn't calculated.", "The highest power factor is sought among the dopings of 10¹⁷ to 10²¹ per cm³ that give the coefficient the carriers' own sign, and leave the Fermi level within 0.5 eV of the gap. At 600 and 900 K it is still rising at one of those limits. At 300, 600 and 900 K its coefficient is under 100 μV/K in size, so the carriers' own conduction of heat would leave a poor thermoelectric."]}, "run_times": {"this_property": ["r²SCAN single point, 2 runs (16 atoms): 11 s (3×3×3 k-mesh) and 19 s (5×5×5 k-mesh) on 4 vCPUs (AMD EPYC).", "r²SCAN single point with band energies (16 atoms, 4×4×4 k-mesh, bands at 32 k-points): 13 s on 16 vCPUs (AMD EPYC).", "r²SCAN single point with band energies, 2 runs (16 atoms, 4×4×4 k-mesh): 21 s (bands at 9 k-points) and 25 s (bands at 11 k-points) on 4 vCPUs (AMD EPYC).", "r²SCAN+SOC single point with band energies, 4 runs (16 atoms, 4×4×4 k-mesh): from 23 s (bands at 10 k-points) to 70 s (bands at 46 k-points) on 16 vCPUs (AMD EPYC), summing to 2.8 min.", "BoltzTraP2, band interpolation and Boltzmann transport (16 atoms, 30 bands, 75 irreducible k-points): 9 s on 4 vCPUs (AMD EPYC).", "BoltzTraP2, band interpolation and search for valleys (16 atoms, 30 bands, 75 irreducible k-points): 7 s on 4 vCPUs (AMD EPYC).", "Together these used 54 vCPU-minutes."]}}